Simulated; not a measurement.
{"formula": "TiSnS4", "space_group": "P2/m", "property": "optical response and colour of a metal", "method": {"name": "r²SCAN+rVV10", "program": "dft", "known_error": "In our tests on 21 metals, its reflectance near 633 nm missed the measured one by 4 percentage points in the median, but by 19 to 28 in copper, TiN and AuAl₂, and in an earlier test by 38 in VN."}, "notes": ["The spectrum is that of independent particles, without local fields or spin–orbit coupling. The free electrons' damping isn't calculated, but taken as 0.1 eV. The transitions between bands are smeared by 0.1 eV, and their lifetimes, which would smooth peaks and dips, are left out.", "A reflectance is a flat surface's at normal incidence, and the colour is that of its mirror reflection in daylight. They and ε are means over polarisations. The film is free-standing and has that mean ε, and the sunlight is AM1.5G. The sphere is far smaller than the wavelength, and a value for a range is a mean over photon energy. The dip is the lowest clear local minimum from 390 to 750 nm, and its place is only rough.", "Local fields would change ε most for light polarised perpendicular to its layers."], "caution": "The crystal's structure or ground state is in some doubt; see the notes after the results.", "structure": {"cell": {"a": 6.24, "b": 3.535, "c": 5.831, "beta": 91.04}, "sites": [["Ti", "1a", 0, 0, 0], ["Sn", "1e", 0.5, 0.5, 0], ["S", "2m", 0.3207, 0, 0.7532], ["S", "2n", 0.1543, 0.5, 0.2406]], "relaxed_in": "r²SCAN+rVV10", "starting_structure": "a calculated one from the Alexandria database"}, "values": {"unscreened_plasma_energy_of_free_electrons_eV": null, "polarisation_of_plasmon_and_onset": "none, as they are those of the mean ε", "lowest_plasmon_eV": null, "interband_onset_eV": 1.02, "reflectance_percent": {"450 nm": 27, "550 nm": 36, "633 nm": 35, "650 nm": 34}, "permittivity_at_633_nm": {"ε1": 10, "ε2": 8.6}, "dip_in_reflectance": {"wavelength_nm": 420, "reflectance_percent": 26}, "interband_ε2": {"0.5 eV": 0.06, "0.75 eV": 0.18, "1 eV": 0.79, "1.25 eV": 7.2, "1.5 eV": 9.9, "2 eV": 8.9, "3 eV": 4.7, "5 eV": 6.3}, "colour_CIELAB": {"L*": 65, "a*": -2, "b*": 11, "C*": 11}, "sunlight_absorbed_by_an_opaque_piece_percent": 66, "daylight_through_a_10_nm_film_percent": 43, "width_of_hyperbolic_range_eV": 0.0, "absorption_of_a_small_sphere_in_water_um2_per_um3": {"400 to 700 nm": 11, "700 to 1350 nm": 2.8}, "mean_interband_ε2_from_800_to_2500_nm": 3.6}, "ground_state": {"method": "r²SCAN+rVV10", "program": "dft", "energy_above_hull_meV_per_atom": 73, "magnetic_order": "none"}, "notes_on_the_results": {"notes": ["In this method it is a semimetal, whose few free carriers depend on how the Fermi level is smeared. Their plasma energy comes out about 0.5 eV (0.5 at 19° from c, 0.5 at 18° from a and 0.4 along b), which is too rough to count as a value, and the plasmon gets none either.", "Up to 8 eV, the mean ε₂ of the transitions between bands has local peaks of 10 at 1.5 eV, 10 at 2.2 eV, 10 at 4.2 eV and 9.8 at 6.2 eV. It first reaches 1 at 1.02 eV.", "At 633 nm, by axis, ε is 8.0 + 4.7i at 17° from c, 11 + 11i at 18° from a and 11 + 9.6i along b. Depending on the polarisation, the reflectance runs from 27 to 40%, a contrast of 13 points.", "Between 0.5 and 5 eV, a small sphere of it in water absorbs with its most prominent peak at 2.44 eV, where its cross-section for each volume is 16 μm² per μm³ and ε is 1.9 + 7.9i for the polarisation that absorbs most. By 5 eV that cross-section has risen further, to 43. The sphere's plasmon needs ε₁ near −3.5 and a small ε₂.", "From 6.20 eV to 7.32 eV, ε₁ is negative for one polarisation and positive for another. But to count as hyperbolic it has to be larger in size than ε₂ in both, and no such range is 0.05 eV wide. Within that stretch it comes nearest at 6.64 eV, where ε is −3.0 + 6.6i at 14° from a and 4.1 + 8.2i at 15° from c.", "The remaining notes are on the crystal's structure and ground state.", "The ground state's bands, in r²SCAN+rVV10, touch or overlap only slightly, and that functional can close a real gap."]}, "run_times": {"this_property": ["r²SCAN+rVV10 single point with independent-particle optics (6 atoms, 450 k-points, 225-point k-mesh for the optics, 68 bands, k·p interpolation between the k-points): 32 s on 4 vCPUs (AMD EPYC)."]}}